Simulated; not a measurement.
{"formula": "BiCuS3", "space_group": "Pnma", "property": "band gap", "method": {"name": "HSE06, without phonons or spin–orbit coupling, but for the values that name the coupling", "program": "dft", "known_error": "In our tests on 56 compounds of Tl, Pb or Bi, HSE06 without spin–orbit coupling missed the measured gap by 0.5 eV on average, and was usually too wide."}, "notes": ["The change that spin–orbit coupling makes to the gap is from HSE06 made self-consistent with it.", "The gap with the coupling is the one to compare with measurement.", "In our tests on 16 gaps under 4 eV, HSE06 with the coupling was 0.2 eV narrower than measured on average, and it can be 1 eV narrower in an ionic crystal.", "Coordinates of k are in the reciprocal axes of the conventional cell.", "The remaining notes are on the crystal's structure and ground state.", "The ground state's two gaps alone don't show whether spin–orbit coupling has inverted the bands."], "caution": "Some of these results are doubtful; see the notes after them.", "structure": {"cell": {"a": 6.484, "b": 10.592, "c": 6.609}, "sites": [["Bi", "4a", 0, 0, 0], ["Cu", "4c", 0.1889, 0.25, 0.3977], ["S", "4c", 0.0471, 0.25, 0.0874], ["S", "8d", 0.08, 0.0699, 0.5824]], "relaxed_in": "r²SCAN", "starting_structure": "a calculated one from the Alexandria database"}, "values": {"band_gap_eV": 0.8, "gap_type": "indirect", "valence_top_at": "Γ", "conduction_bottom_at": "zone-boundary point k = (0.5, 0, 0.5)", "least_direct_gap_eV": 1.09, "least_direct_gap_at": "Γ", "band_gap_with_spin_orbit_eV": 0.26, "gap_type_with_spin_orbit": "direct, or nearly so", "least_direct_gap_with_spin_orbit_eV": 0.26}, "ground_state": {"method": "r²SCAN", "program": "dft", "energy_above_hull_meV_per_atom": 108, "band_gap_eV": 0.45, "band_gap_with_spin_orbit_eV": 0.2, "magnetic_order": "none"}, "notes_on_the_results": {"notes": ["In so narrow a gap the coupling may have inverted the bands, which this calculation doesn't check."]}, "run_times": {"this_property": ["HSE06 single point with band energies (20 atoms, 54 k-points, bands at 5 k-points): 20 s on 32 vCPUs (AMD EPYC).", "HSE06 single point with band energies, 2 runs (20 atoms, bands at 4 k-points): 21 s (8 k-points) and 29 s (24 k-points) on 16 vCPUs (AMD EPYC).", "HSE06 single point (20 atoms, 54 k-points): 28 s on 32 vCPUs (AMD EPYC).", "HSE06 single point, 2 runs (20 atoms): 12 s (8 k-points) and 27 s (24 k-points) on 16 vCPUs (AMD EPYC).", "HSE06+SOC single point with band energies, 6 runs (20 atoms, 24 k-points): from 2.6 min (bands at 2 k-points) to 3.9 min (bands at 8 k-points) on 32 vCPUs (AMD EPYC), summing to 20 min.", "Together these used 11 vCPU-hours."]}}